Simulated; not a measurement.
{"formula": "SrRh2O6", "space_group": "P-31m", "property": "surface energy and band edges", "of": {"face": "(0 0 0 1)", "termination": "half a plane of Sr, with 3 O at 1.62 Å beneath it as cut"}, "method": {"name": "r²SCAN on a slab, with HSE06 for the band edges that are marked so", "program": "dft", "known_error": "Magnets with a gap are untested, and on ten faces of other crystals ionisation energies were on average 0.8 eV too low in r²SCAN and 0.4 eV off in HSE06, and up to 1.7 and 1.1 too low."}, "notes": ["The slab was started in the crystal's magnetic order, and no other was tried at the face.", "The moments are sizes, for each element's outermost atoms, however deep those lie. Each is within a sphere whose radius is about 0.4 of its atom's shortest bond, so a change in that bond at the face changes the value by that alone.", "The cut leaves half of one plane on each side, and a face that ends in a whole plane can have very different values.", "The cut breaks 13.0 Sr–O (2.51 to 2.52 Å) bonds per nm², for the two new faces together.", "The slab's atoms weren't shaken in DFT, so any distortion that orders the orbitals at the face may have been missed. In our tests with a U on six faces whose ions have a choice of orbitals, shaking lowered two surface energies, by 12 and 23%.", "The slab is bare and stoichiometric. A learned potential (PET-OMat) chose its cut and starting positions, from which r²SCAN relaxed it, with its middle held. A reconstruction may have been missed.", "The remaining notes are on the crystal's structure and ground state.", "r²SCAN can choose the wrong magnetic order, or give one to a crystal that really has none."], "caution": "The crystal's structure or ground state is in some doubt; see the notes after the results.", "structure": {"cell": {"a": 5.172, "c": 5.357}, "sites": [["Sr", "1a", 0, 0, 0], ["Rh", "2d", "1/3", "2/3", 0.5], ["O", "6k", 0.3725, 0, 0.3021]], "relaxed_in": "r²SCAN", "starting_structure": "a calculated one from the Alexandria database", "slab": {"atoms": 54, "thickness_A": 16.1, "surface_cell": {"a": 5.1, "b": 9.09, "gamma": 90.0}}}, "values": {"surface_energy_J_per_m2": 0.9, "ionisation_energy_eV": 3.63, "electron_affinity_eV": 3.4, "ionisation_energy_hse06_eV": 4.23, "electron_affinity_hse06_eV": 3.16, "gap_at_face_eV": 0.23, "tensile_surface_stress_averaged_over_directions_N_per_m": -0.9, "outer_atoms_move_out_from_slab_middle_A": {"Sr": -0.53}, "moment_within_spheres_of_topmost_atoms_μB": {"Rh": 0.73}, "their_moment_within_spheres_in_the_crystal_μB": {"Rh": 0.78}}, "ground_state": {"method": "r²SCAN", "program": "dft", "energy_above_hull_meV_per_atom": 34, "magnetic_order": "antiferromagnetic", "kind_of_order_is_decided_in_this_method": false}, "notes_on_the_results": {"notes": ["The remaining notes are on the crystal's structure and ground state.", "The magnetic order is undecided, since the states that were compared may fill their orbitals differently.", "In its magnetic order, a distortion strains the crystal by up to 1.6% and shifts atoms by up to 0.04 Å, which is averaged out in the structure that is given.", "Without a U, the gap in r²SCAN of a compound with moments on an open d shell can be several times too narrow.", "The ground state leaves out spin–orbit coupling, which is strong on Rh, and can change or remove the moments, and with them the order and any gap."]}, "run_times": {"this_property": ["The learned potential PET-OMat, first guess at the structure, which DFT may not use (18 atoms): 10 s on 4 vCPUs (AMD EPYC).", "The learned potential PET-OMat, screening and relaxations of candidate slabs, 4 runs: from 2.5 min (at most 96 atoms, 1 face) to 6.7 min (at most 96 atoms, 11 faces) on 16 vCPUs, summing to 16 min.", "r²SCAN relaxation in a fixed cell, 7 runs (spin-polarised, cell with vacuum): from 50 s (36 atoms, 15 k-points, 7 steps) to 18 min (108 atoms, 32 k-points, 6 steps) on 16 vCPUs, summing to 61 min.", "r²SCAN single point, 13 runs (spin-polarised): from 14 s (36 atoms, 72 k-points) to 7.7 min (108 atoms, 66 k-points, cell with vacuum) on 16 vCPUs, summing to 21 min.", "r²SCAN single point with band energies, 3 runs (spin-polarised): from 16 s (18 atoms, 72 k-points, bands at 1 k-point) to 3.4 min (108 atoms, 12 k-points, bands at 17 k-points, cell with vacuum) on 16 vCPUs, summing to 6.0 min.", "r²SCAN single point with band energies (18 atoms, 32 k-points, bands at 1 k-point, spin-polarised): 27 s on 4 vCPUs (Intel Xeon).", "HSE06 single point with band energies (18 atoms, 32 k-points, bands at 6 k-points, spin-polarised): 48 s on 16 vCPUs (AMD EPYC).", "HSE06 single point, 3 runs (spin-polarised, cell with vacuum): from 2.9 min (36 atoms, 8 k-points) to 11 min (72 atoms, 8 k-points) on 16 vCPUs (AMD EPYC), summing to 21 min.", "Together these used 34 vCPU-hours.", "These runs were for 3 cuts of its faces together."]}}